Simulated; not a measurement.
{"formula": "MnP4", "space_group": "Cc", "property": "Pockels effect", "method": {"name": "r²SCAN perturbation theory for χ⁽²⁾, the Raman tensors, the Born charges and the vibrations at Γ, in a clamped cell at 0 K and at low optical frequency", "program": "The DFT code, with our own scripts for combining those by Veithen, Gonze and Ghosez's formula", "known_error": "In our tests on three crystals whose gaps in r²SCAN are under 1.5 eV, CdSe's r was 0.9 times the measured one, GaAs's 1.4 times, and CuCl's had the wrong sign."}, "notes": ["r is in Voigt's notation, with x along a, y along b and z normal to both. Symmetry gives the entries that aren't listed, and all change sign in the inverted crystal.", "Each largest value is over all polarisations of the light and directions of the field. The field's sense, which isn't given, is the one that makes r positive, and its parts' signs follow that.", "A field E changes the refractive index n by −n³rE/2.", "The electrons' and the ions' parts are given for the six largest entries only."], "values": {"largest_r_pm_per_V": 2.05, "largest_n3r_pm_per_V": 152, "largest_n3r_over_the_permittivity_along_the_field_pm_per_V": 6.52, "of_the_largest_r": {"light_polarised": "at θ = 25° from z and φ = 0° from x", "field": "at θ = 24° from z and φ = 0° from x", "electrons_part_pm_per_V": 1.72, "ions_part_pm_per_V": 0.33, "clamped_permittivity_along_the_field": 23.3, "vibrations_that_give_most": [{"frequency_cm-1": 374, "part_pm_per_V": 0.3, "kinetic_energy": "51% on P and 49% on Mn"}, {"frequency_cm-1": 358, "part_pm_per_V": 0.29, "kinetic_energy": "60% on Mn and 40% on P"}]}, "r_pm_per_V": {"r33": -1.48, "r31": -0.84, "r53": -0.84, "r11": -0.63, "r23": -0.44, "r42": -0.36, "r21": -0.2, "r62": -0.2, "r13": -0.13, "r51": -0.02}, "electrons_parts_pm_per_V": {"r33": -1.21, "r31": -0.74, "r53": -0.77, "r11": -0.53, "r23": -0.26, "r42": -0.24}, "ions_parts_pm_per_V": {"r33": -0.27, "r31": -0.1, "r53": -0.07, "r11": -0.1, "r23": -0.18, "r42": -0.12}, "refractive_indices_for_light_polarised": {"at θ = 75° from z and φ = 180° from x": 4.047, "along b": 4.079, "at θ = 15° from z and φ = 0° from x": 4.203}}, "structure": {"cell": {"a": 5.096, "b": 10.503, "c": 10.859, "beta": 93.82}, "sites": [["Mn", "4a", 0, 0.1, 0], ["Mn", "4a", 0.2184, 0.2278, 0.2217], ["P", "4a", 0.0186, 0.1156, 0.7875], ["P", "4a", 0.0303, 0.4183, 0.7624], ["P", "4a", 0.1873, 0.4498, 0.9573], ["P", "4a", 0.1951, 0.2467, 0.4405], ["P", "4a", 0.2885, 0.0555, 0.5215], ["P", "4a", 0.3033, 0.2533, 0.021], ["P", "4a", 0.4135, 0.1199, 0.7113], ["P", "4a", 0.425, 0.4276, 0.6966]], "relaxed_in": "r²SCAN", "starting_structure": "a calculated one from the Materials Project"}, "ground_state": {"method": "r²SCAN", "program": "dft", "energy_above_hull_meV_per_atom": 0, "magnetic_order": "none"}, "notes_on_the_results": {"notes": ["The electrons' response keeps r²SCAN's own gap, which is about 0.8 eV on its k-mesh, though a mesh can miss the band edges. The cell is clamped, as above its acoustic resonances, so the part that a piezoelectric strain adds is left out.", "The product n³r is largest for about the same light and field as r.", "The ratio of n³r to the clamped permittivity along the field is largest for about the same light and field as r.", "The remaining notes are on the crystal's structure and ground state.", "At its size, the gap in r²SCAN is typically 20 to 40% too narrow, by our tests, and can be under half the real one."]}, "run_times": {"this_property": ["r²SCAN DFPT Raman tensors and χ⁽²⁾ with their ground state (20 atoms, 75 k-points, 256-point k-mesh for the density and further k-points of its own for the field's response): 9.2 min on 16 vCPUs (Intel Xeon).", "r²SCAN DFPT Γ-point phonons, permittivity and Born charges with their ground state (20 atoms, 144 k-points, further k-points of its own for the field's response): 8 s on one H100 GPU.", "Together these used 2.5 vCPU-hours and 8 s of an H100."]}}